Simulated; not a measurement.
{"property": "binding of a point defect to a dislocation", "host": "SiC", "host_structure": "4H", "dislocation": "basal 90° Shockley partial", "burgers_vector": "1/3⟨1-100⟩, 1.78 Å long", "line": "⟨11-20⟩", "glide_plane": "(0001)", "core": "C core", "form": "glide set, with the single-period reconstruction, which in r²SCAN lies 0.08 eV/Å above the lowest form found", "defect": "O in place of C", "series": ["Substitutes for C, and its vacancy, at the basal 90° Shockley partial (C core; single period) in 4H-SiC, by defect", "O in place of C at the dislocations of 4H-SiC, by dislocation"], "definition": "The defect's energy in the perfect crystal less that at its best place found at the core, each over the same cell without it, so that a positive value means attraction. The defect is defined by the atoms added and removed, and may take any shape. The main value has the Fermi level at the middle of each method's own gap, and on each side the charge that HSE06 makes stable there, among those found. The cores' own bands keep their filling.", "cell": "A periodic cell of 896 atoms, 12.3 Å long along the line, has two straight dislocations of opposite sign, joined by a ribbon of single Shockley stacking fault. Each lies 19 Å from the nearest other, and the cell was strained to cancel its mean stress, except along the line. The two cores are chemically unlike. One dislocation takes the defect.", "method": "Plane-wave PAW DFT in our DFT code, at 0 K, with no vibrations or spin–orbit coupling. Every run has a cutoff of 330 eV (the middle of its fade, and below the program's default for many elements) and Gaussian smearing of 0.01 eV. r²SCAN relaxed the structures, at its own lattice. The values in HSE06 and a dielectric-dependent r²SCAN hybrid (15.1% exact exchange, which is 1/ε∞ in r²SCAN) are single points on those. Each supercell's energy follows our DFT code's search for lower electronic states, magnetic ones included. The reference is a perfect supercell of 896 atoms with the same length along the line. Forces are under 0.02 eV/Å, at the k-point (¼, ¼, ¼). Charged cells have Kumagai and Oba's correction, with r²SCAN's static permittivity (a mean of 10.0), and the two cells are aligned by the potential at the atoms farthest from the cores. A charge counts only where our own test finds its carriers bound to the defect, and not spread through the cell or along a core. A carrier that only a hybrid's own relaxation would trap is missed.", "search": "At the core the learned potential PET-MAD made 57 relaxations, from unlike sites and from random leaps. At each charge of the main search another learned potential relaxed 35 starts. DFT relaxed 23 structures: the lowest of those and some sites picked for their strain or bonding, and at other charges its own lowest and some with a bond opened, and some for their likeness to the crystal's best. The perfect crystal was searched likewise, with 15 in DFT.", "known_errors": "This kind of calculation missed its small check against measurements. In Si, r²SCAN binds neutral O 44% and neutral B 90% more strongly than measured, and neutral Au 53% more weakly, though measurements average over sites. A weaker check of sites, mostly against images of nitride alloys, passed with 9 of 10: in eight cases in GaN, AlN and diamond (four from one experiment) r²SCAN puts the solute on the observed side of the core, as its size alone would, and in GaN it picks the dislocation that gathers more Al, but not the one that gathers more Mg. Binding energies in other hosts, and the charge levels, are unchecked. In 15 repeats, a cell with 1.8 times the atoms changed r²SCAN's binding by 0.025 eV (3%) on average, and by up to 0.08 eV (20%) for a charged dopant in GaAs. In 5, a longer line changed it by 0.016 eV (1%) on average. In 29 random cases, two searches from different seeds, one twice as wide and neither with exchanges of atoms, gave main values within 0.05 eV in 25. For a vacancy and an interstitial in SiC they differed by 0.6 and 0.7 eV (19 and 66%). In 6 cases the energy at some charge differed by over 0.1 eV, so the other charges and the levels are less sure. On 67 bindings in 14 semiconductors, r²SCAN in VASP differed by 0.024 eV (2%) on average, and at most by 0.18 eV (43%), for Cu in InP. That leaves out five in which VASP ended in another spin state, and those in which it gave no value. In 58 tests of r²SCAN, PBEsol and RPBE on small cells, these settings gave forces within 0.5% of those at 600 eV with the default cores.", "doubts": ["Some of these results are doubtful; see the notes after them."], "charge": {"at_the_core": 0, "in_the_perfect_crystal": 2}, "binding_energy_eV": {"r²SCAN": 3.38, "HSE06": 2.99, "dielectric-dependent r²SCAN hybrid": 3.33}, "agreement": "All find attraction. They span 0.39 eV, or 12% of their mean size.", "by_charge": {"+2": {"r²SCAN at the core": "4 Si at 1.87–2.12 Å, 0.0 μB, and metastable, as freeing carriers to a band gains 0.55 eV", "r²SCAN in the perfect crystal": "4 Si at 2.00–2.03 Å, 0.0 μB"}, "+1": {"r²SCAN at the core": "leaves holes in a band", "r²SCAN in the perfect crystal": "3 Si at 1.83–1.85 Å, 1.0 μB"}, "0": {"r²SCAN at the core": "3 Si at 1.73–1.91 Å, 0.0 μB", "r²SCAN in the perfect crystal": "2 Si at 1.67–1.68 Å, 0.0 μB", "binding_eV": {"r²SCAN": 4.45, "HSE06": 4.3}}, "−1": {"r²SCAN at the core": "3 Si at 1.76–1.89 Å, 1.0 μB, but not stable while the clean core is neutral, so the core itself may hold these carriers", "r²SCAN in the perfect crystal": "not calculated"}, "−2": {"r²SCAN at the core": "leaves electrons in a band", "r²SCAN in the perfect crystal": "leaves electrons in a band"}}, "charge_levels": {"about": "Transitions between the charges that count, in eV above the perfect crystal's valence edge, so with no shallow, hydrogen-like ones. HSE06 has only the charges that r²SCAN makes stable, or nearly so, in or near its gap, at the core or in the crystal. The core's are given only within the window in which the clean core stays neutral, as judged by the clean array's bands and by opening a bond to trap two carriers.", "r²SCAN": {"crystal's_gap": 2.61, "in_the_perfect_crystal": {"+2/+1": 1.7, "+1/0": 1.97}, "window": [0.51, 2.07], "at_the_core": "none found", "binding_eV_with_the_Fermi_level_at_the_window's_ends": [1.79, 4.45]}, "HSE06": {"crystal's_gap": 3.14, "in_the_perfect_crystal": {"+2/+1": 2.12, "+1/0": 2.33}, "window": [0.51, 2.61], "at_the_core": "none found", "binding_eV_with_the_Fermi_level_at_the_window's_ends": [0.87, 4.3]}}, "by_place": {"about": "r²SCAN's binding at each unlike place that it relaxed, with the charge 0 there and in the perfect crystal. The crystal has hexagonal and cubic sites, and the reference is the lower, so a place of the other sort includes their difference.", "columns": ["x from the core's middle (Å)", "y", "the clean site's volume (% over the crystal's)", "nearest atoms", "binding (eV)"], "rows": [[-1.4, -0.2, -6.0, "3 Si at 1.73–1.91 Å", 4.45], [1.3, -0.2, -7.6, "3 Si at 1.73–1.89 Å", 4.45], [-4.0, -0.1, 3.4, "3 Si at 1.80–1.85 Å", 3.57], [3.0, -2.6, -4.0, "4 Si at 1.84–2.15 Å", 1.3], [-1.9, 2.1, 6.0, "2 Si at 1.66–1.67 Å", 1.1], [6.0, 9.8, 0.0, "2 Si at 1.67–1.68 Å", 0.12, "between the dislocations"], [2.8, -1.9, -4.0, "3 Si at 1.68–1.99 Å", 0.04]]}, "structures_in_r²SCAN": {"about": "Of the main states. Atoms are given in Å from the guest, with z along the line, and at the core y normal to (0001). The crystal's nearest neighbours are 1.89 Å apart. A Löwdin charge depends on its basis, and suits only a comparison of the two places.", "clean_core": {"period_ang": 3.08, "in_6.16_ang_of_line": {"rings_of_3_4_5_or_7_atoms": {"5": 2, "7": 6}, "atoms_without_their_four_usual_neighbours": {"C bonded to 1 C and 3 Si": 4}}, "shortest_and_longest_bonds_ang": {"Si–C": [1.82, 1.99], "C–C": [1.72, 1.72]}, "least_and_greatest_bond_angle_deg": [96, 134]}, "at_the_core": {"ang_from_the_core's_middle": 1.4, "side": "level with its middle", "clean_site's_Voronoi_volume_percent_over_the_crystal's": -6.0, "clean_site's_neighbours": {"C": 1, "Si": 3}, "electron's_potential_energy_at_the_clean_site_over_the_far_atoms'_eV": -0.67, "nearest_atoms": "3 Si at 1.73–1.91 Å", "ang_off_its_site": 0.69, "host_atoms_that_moved_over_0.3_bonds": 0, "Lowdin_charge_e": -0.73, "moment_added_to_the_cell_muB": 0.0, "atoms": ["O 0.00 0.00 0.00", "Si -0.50 0.85 1.42", "Si 0.05 -1.75 0.02", "Si 0.26 0.78 -1.72", "C 2.19 0.22 -1.32", "C -2.09 0.28 -1.65", "C -2.27 0.30 1.47", "C 0.50 0.10 2.70", "C -0.73 -2.27 -1.57", "C 2.08 0.12 1.96", "C -0.79 -2.33 1.54", "C 1.77 -2.32 0.13", "Si 2.89 0.87 0.26", "C -0.10 2.72 1.48", "C 0.04 2.70 -1.56", "Si -3.00 0.94 -0.13", "Si -2.43 -1.57 -1.59", "Si -2.48 -1.60 1.51", "Si 2.53 -1.65 -1.42"]}, "in_the_perfect_crystal": {"nearest_atoms": "4 Si at 2.00–2.03 Å", "ang_off_its_site": 0.01, "host_atoms_that_moved_over_0.3_bonds": 0, "Lowdin_charge_e": -0.68, "moment_added_to_the_cell_muB": 0.0, "charge_correction_eV": 0.29, "atoms": ["O 0.00 0.00 0.00", "Si -0.94 0.66 -1.63", "Si -0.94 0.66 1.63", "Si 1.89 0.66 0.00", "Si 0.00 -2.03 0.00", "C -0.88 2.49 -1.52", "C -0.88 2.49 1.52", "C 1.76 2.49 0.00", "C -2.65 -0.01 -1.52", "C -2.65 -0.01 1.52", "C 0.01 -0.01 -3.06", "C 2.65 -0.01 -1.54", "C 2.65 -0.01 1.54", "C 0.01 -0.01 3.06", "C -0.88 -2.51 -1.54", "C -0.88 -2.51 1.54", "C 1.78 -2.51 0.00"]}}, "notes_on_the_results": {"doubts": ["With the guest replaced by C again, the dislocation relaxed up to 0.37 eV below the clean cell in r²SCAN. In every method such a fall is taken off the binding of each state whose core has changed in that way, which for the main one is 0.35 eV in r²SCAN, 0.37 eV in HSE06 and 0.37 eV in the dielectric-dependent r²SCAN hybrid. A state that is only about halfway there is unsure by the whole fall, and a level includes any difference between its two charges' falls."]}, "run_times": ["r²SCAN relaxation of the host alone in the dipole's cell, with a search for lower electronic states, in our DFT code (896 atoms): 529 s on 32 vCPUs (AMD EPYC).", "a search of a defect's sites and shapes, with the learned potential PET-MAD, 2 runs (896 atoms): 526 to 713 s each on 16 vCPUs (AMD EPYC).", "r²SCAN relaxation of the defect in the dipole's cell, with a search for lower electronic states, in our DFT code, 23 runs (896 atoms): 34 to 209 s each on one H100.", "relaxations with a learned potential, and not DFT, 9 runs (896 atoms): 8 to 17 s each on one shared H100.", "r²SCAN relaxation of the host after the guest has left, in the dipole's cell, with a search for lower electronic states, in our DFT code, 3 runs (896 atoms): 36 to 39 s each on one H100.", "r²SCAN relaxation of the host after the guest has left, in the dipole's cell, with a search for lower electronic states, in our DFT code (896 atoms): 624 s on 32 vCPUs (AMD EPYC).", "HSE06 single point of the defect in the dipole's cell, with a search for lower electronic states, in our DFT code, 3 runs (896 atoms): 65 to 69 s each on one H100.", "HSE06 single point of the host alone in the dipole's cell, with a search for lower electronic states, in our DFT code (896 atoms): 61 s on one H200.", "HSE06 single point of the host after the guest has left, in the dipole's cell, with a search for lower electronic states, in our DFT code, 2 runs (896 atoms): 59 s each on one H100.", "r²SCAN relaxation of carriers that the clean core traps, in the dipole's cell, with a search for lower electronic states, in our DFT code, 2 runs (896 atoms): 3,020 to 3,118 s each on 32 vCPUs (AMD EPYC).", "dielectric-dependent r²SCAN hybrid single point of the defect in the dipole's cell, with a search for lower electronic states, in our DFT code (896 atoms): 86 s on one H100.", "dielectric-dependent r²SCAN hybrid single point of the host alone in the dipole's cell, with a search for lower electronic states, in our DFT code (896 atoms): 83 s on one H100.", "dielectric-dependent r²SCAN hybrid single point of the host after the guest has left, in the dipole's cell, with a search for lower electronic states, in our DFT code (896 atoms): 88 s on one H100.", "r²SCAN relaxation of the host alone in the perfect supercell, with a search for lower electronic states, in our DFT code (896 atoms): 455 s on 32 vCPUs (AMD EPYC).", "r²SCAN relaxation of the defect in the perfect supercell, with a search for lower electronic states, in our DFT code, 15 runs (896 atoms): 647 to 1,820 s each on 32 vCPUs (AMD EPYC, Intel Xeon).", "HSE06 single point of the defect in the perfect supercell, with a search for lower electronic states, in our DFT code, 2 runs (896 atoms): 59 to 62 s each on one H200.", "HSE06 single point of the host alone in the perfect supercell, with a search for lower electronic states, in our DFT code (896 atoms): 61 s on one H200.", "HSE06 single point of the defect in the perfect supercell, with a search for lower electronic states, in our DFT code (896 atoms): 65 s on one H100.", "dielectric-dependent r²SCAN hybrid single point of the defect in the perfect supercell, with a search for lower electronic states, in our DFT code (896 atoms): 83 s on one H200.", "dielectric-dependent r²SCAN hybrid single point of the host alone in the perfect supercell, with a search for lower electronic states, in our DFT code (896 atoms): 88 s on one H100."]}